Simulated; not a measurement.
{"title": "HI replacing OH on (*O)₂Si(OH)₂, on α-quartz SiO₂(0001) with 9.7 geminal silanols per nm²", "sort": "exchange of an end group", "process": "chemical etching, by neutral molecules or atoms in a vacuum, with no ions, light or solvent", "equation": "(*O)₂Si(OH)₂ + HI(g) → (*O)₂SiI(OH) + H₂O(g)", "notation": "A star marks an atom that is bound to the rest of the solid, a dot a dangling bond, and (g) one molecule or atom in the gas.", "surface": "α-quartz SiO₂(0001) with 9.7 geminal silanols per nm².", "molecules": ["HI, hydrogen iodide"], "series": [{"series": "A molecule breaks one of a surface atom's bonds (the proton's relay: none; the surface: α-quartz SiO₂(0001) with 9.7 geminal silanols per nm²; the site: 1; the bond: to OH; the atom's end groups: (OH)₂; the atom's bonds to the solid: 2)", "what_changes": "the etchant", "here": "HI"}], "method": {"slab": "The slab was cut from the bulk crystal, with five planes of Si. Its lowest layers are held at the bulk's places, and their cut bonds are capped with OH. Its top was annealed with the learned potential PET-MAD-S 1.6, and r²SCAN+rVV10 then chose among several forms. For this record DFT relaxed all but the 56 held atoms of the slab's 147 (Si₃₅H₂₈O₈₄), in a periodic cell of 12.88 by 12.88 Å at 120° (1.44 nm²) that is 25 Å high.", "dft": "Plane-wave PAW DFT, with a cutoff of 540 eV (around which the plane waves fade out), the Γ point alone, Gaussian smearing of 0.01 eV and a dipole correction. Each gas is one molecule in a box, at the same cutoff. Structures were converged on r²SCAN+rVV10's own forces, to 0.03 eV/Å unless a doubt says otherwise, by our optimiser, in which a learned potential only chooses the next point. Each energy is then a single point with a search for lower electronic states, magnetic ones included. The values in HSE06-D3(BJ), rev-vdW-DF2, RPBE and ωB97M-V are such single points on r²SCAN+rVV10's structures, and not those methods' own minima or saddles. RPBE has no dispersion term, so can put a state that dispersion binds, as it does a large adsorbed molecule, far too high. The values on a finer k-mesh are single points on the same structures.", "search": "Paths were searched with the potential PET-MAD (PET-MAD-S 1.6, learned from r²SCAN without spin), with D3(BJ) added. From 2 choices of reacting atoms it relaxed 165 poses with the bonds half made, tried to climb from 15 of them to saddles, and drove the bonds from 16 other starts, and found 29 paths, repeats included. 8 of the lowest paths were then tried in DFT. The record gives one that runs downhill from the gas if there is one, and otherwise the lowest, preferring those without side reactions. Each saddle has a negative curvature in DFT, and was followed down on both sides. A lower path, or another reaction altogether, may exist. Any barrier between the gas and the path's start wasn't searched for in DFT. Beside those counts, a second search from 39 new starts, with another learned potential, offered DFT one further path. The lowest product was also sought by a second search, from new starts. Adsorbed forms were then sought again, by 114 relaxations on PET-MAD, this time also keeping those in which a proton passes to a base. DFT relaxed 1 of the new forms.", "clusters": "A value “on a cluster” is the slab's in ωB97M-V, plus the named method's less ωB97M-V's on H5IO4Si, which is cut from each structure around the reacting atoms, with H on its 2 cut bonds. A gas is its own cluster. Those runs are the DFT code's, all-electron and scalar-relativistic, with the functionals in x2c-TZVPPall with added diffuse functions, and with no counterpoise correction. CCSD(T) is on restricted Hartree–Fock orbitals, with a frozen core and frozen natural orbitals, in x2c-TZVPPall, and MP2 adds the step to x2c-QZVPPall with diffuse functions, without extrapolating. Whatever the cluster leaves out, such as most of a molecule's binding by dispersion, stays the hybrid's. As a test of the cut, the change from r²SCAN+rVV10 to ωB97M-V in the reaction energy differs by 0.02 eV between cluster and slab, or 3% of that value.", "zero_point_terms": "They are harmonic, from the vibrations of 9 atoms at and around the reacting bonds, with all the others held.", "warnings": "The optimiser's points go through the program's interface for dynamics, which can warn of a trajectory's energy whenever the search jumps to an unrelated structure. A real change of electronic state at a given structure shows against its single point, and is then listed as a doubt."}, "known_errors": ["Where 17 saddles from the same search were set against experiments, mostly for small molecules on silicon and metals, r²SCAN+rVV10's energy from the gas was off by 0.38 eV on average (70% of their mean size), and too low in 16. Against seven measured activation energies of eliminations from silanes, halodisilanes and germanes in the gas, r²SCAN+rVV10 with zero-point terms was off by 0.18 eV on average (8%), and missed our mark on the changes between like reactions (0.28 eV off, or about 100% of their mean size). On those molecules ωB97M-V (7%) and CCSD(T) (5%) met our marks. The highest step of one atom's removal didn't predict the measured activation energies of eight whole etches of Si and SiO₂, and missed our mark. Three of those, all by halogens or their atoms, had a stage for which no path to a stable product was found, and the other five were off by 0.8 eV on average (about 80%).", "In a random 44 steps with a whole barrier, a harder search from another seed moved that by a mean 0.04 eV (3%), and lowered no highest saddle by over 0.05 eV, but in two it found only a barrier 0.3 or 0.5 eV (5 or 48%) higher. Of eight with a partial or stray path, it lowered one by 1.05 eV (75% of those barriers' mean). Of 11 with no barrier, it gave a saddle in one. ", "Energies are electronic ones, extrapolated to no smearing, with no zero-point, thermal or entropy terms and no spin–orbit coupling. They hold for this slab and coverage, and the slab's size wasn't varied for this case.", "A lower adsorbed form may still lie nearby. "], "doubts": ["Some of these results are doubtful; see the notes after them."], "reacting_bonds": {"mechanism_searched": "The reacting Si atom gains I, and the O atom from which it parts gains H.", "site_and_mechanism": "directly", "bonds_to_form": ["Si85–I148", "O120–H149"], "bonds_to_break": ["I148–H149", "Si85–O120"]}, "outcome": "One saddle was found on the path.", "values": [{"quantity": "barrier, for a later part of the step", "definition": "The energy of the saddle less that of the adsorbed complex. The path itself starts 0.09 eV above the latter, and no barrier between those two was calculated.", "eV": {"r²SCAN+rVV10": 1.16, "CCSD(T) on a cluster": 1.32, "HSE06-D3(BJ)": 1.14, "rev-vdW-DF2": 1.17, "RPBE": 1.37, "ωB97M-V": 1.2, "r²SCAN+rVV10 on a finer k-mesh": 1.16}, "agreement": "The slab's 4 methods with dispersion span 0.06 eV, or 5% of r²SCAN+rVV10's value.", "zero_point_term_to_add_eV": {"r²SCAN+rVV10": 0.13}}, {"quantity": "saddle's energy from the gas, for a later part of the step", "definition": "The energy of the saddle less that of the reactants apart. It's negative where the saddle lies below the gas's level.", "eV": {"r²SCAN+rVV10": 0.9, "CCSD(T) on a cluster": 1.08, "HSE06-D3(BJ)": 0.85, "rev-vdW-DF2": 0.97, "RPBE": 1.49, "ωB97M-V": 0.95, "r²SCAN+rVV10 on a finer k-mesh": 0.9}, "agreement": "The slab's 4 methods with dispersion agree on the sign, and span 0.12 eV, or 13% of r²SCAN+rVV10's value. RPBE, without dispersion, has the same sign as r²SCAN+rVV10.", "zero_point_term_to_add_eV": {"r²SCAN+rVV10": 0.16}}, {"quantity": "reverse barrier, for a part of the step", "definition": "The energy of the saddle less that of the path's end.", "eV": {"r²SCAN+rVV10": 0.72, "CCSD(T) on a cluster": 0.74, "HSE06-D3(BJ)": 0.84, "rev-vdW-DF2": 0.78, "RPBE": 0.93, "ωB97M-V": 0.67, "r²SCAN+rVV10 on a finer k-mesh": 0.72}, "agreement": "The slab's 4 methods with dispersion span 0.17 eV, or 24% of r²SCAN+rVV10's value.", "zero_point_term_to_add_eV": {"r²SCAN+rVV10": 0.01}}, {"quantity": "largest rise, for a part of the step", "definition": "Each method's own largest rise from one state to a later one, between the reactants and the products, among the states that it calculated. In r²SCAN+rVV10 it's from the adsorbed complex to the saddle.", "eV": {"r²SCAN+rVV10": 1.16, "CCSD(T) on a cluster": 1.32, "HSE06-D3(BJ)": 1.14, "rev-vdW-DF2": 1.17, "RPBE": 1.49, "ωB97M-V": 1.2, "r²SCAN+rVV10 on a finer k-mesh": 1.16}, "agreement": "The slab's 4 methods with dispersion span 0.06 eV, or 5% of r²SCAN+rVV10's value.", "zero_point_term_to_add_eV": {"r²SCAN+rVV10": 0.13}}, {"quantity": "adsorption energy", "definition": "The energy of the adsorbed complex less that of the reactants apart. It's negative where the gas binds, before it reacts. Only places near the reacting sites were searched.", "eV": {"r²SCAN+rVV10": -0.25, "CCSD(T) on a cluster": -0.24, "HSE06-D3(BJ)": -0.28, "rev-vdW-DF2": -0.2, "RPBE": 0.13, "ωB97M-V": -0.25, "r²SCAN+rVV10 on a finer k-mesh": -0.25}, "agreement": "The slab's 4 methods with dispersion agree on the sign, and span 0.08 eV, or 32% of r²SCAN+rVV10's value. RPBE, without dispersion, has the opposite sign to r²SCAN+rVV10.", "zero_point_term_to_add_eV": {"r²SCAN+rVV10": 0.03}}, {"quantity": "reaction energy", "definition": "The energy of the products apart less that of the reactants apart. It's negative where the step releases energy. The surface after was relaxed from this path's end, and may not be in its lowest form.", "eV": {"r²SCAN+rVV10": 0.74, "CCSD(T) on a cluster": 0.78, "HSE06-D3(BJ)": 0.56, "rev-vdW-DF2": 0.72, "RPBE": 0.8, "ωB97M-V": 0.73, "r²SCAN+rVV10 on a finer k-mesh": 0.74}, "agreement": "The slab's 4 methods with dispersion agree on the sign, and span 0.18 eV, or 24% of r²SCAN+rVV10's value. RPBE, without dispersion, has the same sign as r²SCAN+rVV10.", "zero_point_term_to_add_eV": {"r²SCAN+rVV10": 0.05}}, {"quantity": "reaction energy before anything leaves", "definition": "The energy of the path's end less that of the reactants apart.", "eV": {"r²SCAN+rVV10": 0.18, "CCSD(T) on a cluster": 0.34, "HSE06-D3(BJ)": 0.02, "rev-vdW-DF2": 0.19, "RPBE": 0.56, "ωB97M-V": 0.28, "r²SCAN+rVV10 on a finer k-mesh": 0.18}, "agreement": "The slab's 4 methods with dispersion agree on the sign, and span 0.26 eV, or 144% of r²SCAN+rVV10's value. RPBE, without dispersion, has the same sign as r²SCAN+rVV10.", "zero_point_term_to_add_eV": {"r²SCAN+rVV10": 0.15}}, {"quantity": "desorption energy of what leaves", "definition": "The energy of the products apart less that of the path's end. It includes the surface's relaxation afterwards, and no barrier to it was searched for.", "eV": {"r²SCAN+rVV10": 0.55, "CCSD(T) on a cluster": 0.44, "HSE06-D3(BJ)": 0.54, "rev-vdW-DF2": 0.52, "RPBE": 0.23, "ωB97M-V": 0.45, "r²SCAN+rVV10 on a finer k-mesh": 0.55}, "agreement": "The slab's 4 methods with dispersion agree on the sign, and span 0.10 eV, or 18% of r²SCAN+rVV10's value. RPBE, without dispersion, has the same sign as r²SCAN+rVV10.", "zero_point_term_to_add_eV": {"r²SCAN+rVV10": -0.1}}], "notes": ["A separate search over sites and conformers found no product of this equation alone that lies more than 0.05 eV below this path's.", "No rate is given, since the barrier or the vibrations that were calculated don't support one."], "states": {"about": "All of these are r²SCAN+rVV10's, unless a key names another method. An atom's number is its place in the cell, and a bonded neighbour is any atom within about 1.3 times the sum of the covalent radii, which at a saddle can be a mere contact. Energies count from the surface before the step, with any arriving gas far away. An imaginary wavenumber is from DFT's curvature along a direction that the optimiser's model gave, so its size is a lower limit. Stiff vibrations are the harmonic ones above 1300 cm⁻¹, of the atoms around the reacting bonds alone. A slab's gap and edges are those of the whole thin slab at its k-points, surface states and underside included, so they aren't the material's own. Where a molecule has no bound empty level, its LUMO is a state of its box. The dipole is the whole cell's, and is positive where its positive end is on top.", "in_order": [{"state": "the surface before the step", "is": "a minimum", "lengths_Å": {"Si85–O120": 1.64}, "stiff_vibrations_per_cm": [3461, 3601], "bonded_neighbours_Å": {"Si85": "O140 1.62, O78 1.62, O77 1.62, O120 1.64", "O120": "H127 0.97, Si85 1.64"}, "bader_charges_e": {"Si85": 3.35, "O120": -1.47}, "gap_eV": {"r²SCAN+rVV10": 6.47, "HSE06-D3(BJ)": 7.65}, "band_edges_from_the_vacuum_eV": {"r²SCAN+rVV10": {"highest_filled": -8.38, "lowest_empty": -1.91}, "HSE06-D3(BJ)": {"highest_filled": -9.3, "lowest_empty": -1.64}}, "dipole_e_Å": -0.06}, {"state": "the arriving gas", "is": "a molecule of HI", "lengths_Å": {"I148–H149": 1.61}, "stiff_vibrations_per_cm": [2322], "bonded_neighbours_Å": {"I148": "H149 1.61", "H149": "I148 1.61"}, "bader_charges_e": {"I148": 0.06, "H149": -0.06}, "homo_lumo_gap_eV": {"r²SCAN+rVV10": 5.62, "HSE06-D3(BJ)": 6.19}}, {"state": "the adsorbed complex", "is": "a minimum off the path, the lowest that was found with the gas whole, which may lie at another site", "energy_eV": -0.25, "lengths_Å": {"I148–H149": 1.62, "H149–O120": 2.24, "H149–Si85": 3.09}, "stiff_vibrations_per_cm": [2261, 3450, 3547], "bonded_neighbours_Å": {"Si85": "O140 1.61, O78 1.62, O77 1.62, O120 1.64", "O120": "H127 0.98, Si85 1.64", "I148": "H149 1.62", "H149": "I148 1.62"}, "bader_charges_e": {"Si85": 3.35, "O120": -1.47, "I148": 0.03, "H149": -0.01, "sum over the atoms from the gas": 0.02}, "gap_eV": {"r²SCAN+rVV10": 5.2, "HSE06-D3(BJ)": 5.93}, "dipole_e_Å": -0.08}, {"state": "the path's start", "is": "a minimum", "energy_eV": -0.16, "lengths_Å": {"Si85–I148": 3.96, "O120–H149": 1.06, "I148–H149": 2.17, "Si85–O120": 1.71}}, {"state": "the saddle", "is": "a saddle", "energy_eV": 0.9, "lengths_Å": {"Si85–I148": 2.57, "O120–H149": 0.97, "I148–H149": 2.63, "Si85–O120": 2.41}, "angles_deg": {"H149–I148–Si85": 66, "O120–Si85–I148": 76, "I148–H149–O120": 109, "Si85–O120–H149": 107}, "imaginary_wavenumber_per_cm": 75, "stiff_vibrations_per_cm": [1652, 3366, 3527, 3761], "bonded_neighbours_Å": {"Si85": "O140 1.61, O78 1.63, O77 1.64, I148 2.57", "O120": "H149 0.97, H127 0.98", "I148": "Si85 2.57", "H149": "O120 0.97"}, "bader_charges_e": {"Si85": 3.09, "O120": -1.21, "I148": -0.56, "H149": 0.58}, "gap_eV": {"r²SCAN+rVV10": 4.95, "HSE06-D3(BJ)": 5.69}, "dipole_e_Å": 0.12}, {"state": "the path's end", "is": "a minimum", "energy_eV": 0.18, "lengths_Å": {"Si85–I148": 2.46, "O120–H149": 0.96, "I148–H149": 4.83, "Si85–O120": 5.41}, "stiff_vibrations_per_cm": [1641, 2999, 3429, 3863], "bonded_neighbours_Å": {"Si85": "O140 1.61, O78 1.61, O77 1.62, I148 2.46", "O120": "H149 0.96, H127 0.98", "I148": "Si85 2.46", "H149": "O120 0.96"}, "bader_charges_e": {"Si85": 3.15, "O120": -1.2, "I148": -0.61, "H149": 0.59}, "gap_eV": {"r²SCAN+rVV10": 5.41, "HSE06-D3(BJ)": 6.14}, "dipole_e_Å": 0.2}, {"state": "the surface after the step", "is": "a minimum", "lengths_Å": {"Si85–I148": 2.45}, "stiff_vibrations_per_cm": [3310], "bonded_neighbours_Å": {"Si85": "O78 1.61, O140 1.62, O77 1.62, I148 2.45", "I148": "Si85 2.45"}, "bader_charges_e": {"Si85": 3.15, "I148": -0.6}, "gap_eV": {"r²SCAN+rVV10": 5.38, "HSE06-D3(BJ)": 6.12}, "band_edges_from_the_vacuum_eV": {"r²SCAN+rVV10": {"highest_filled": -7.22, "lowest_empty": -1.85}, "HSE06-D3(BJ)": {"highest_filled": -7.7, "lowest_empty": -1.58}}, "dipole_e_Å": -0.01}, {"state": "the leaving gas", "is": "a molecule of H₂O", "lengths_Å": {"O120–H149": 0.96}, "stiff_vibrations_per_cm": [1642, 3811, 3912], "bonded_neighbours_Å": {"O120": "H149 0.96, H127 0.96", "H149": "O120 0.96"}, "bader_charges_e": {"O120": -1.14, "H149": 0.57}, "homo_lumo_gap_eV": {"r²SCAN+rVV10": 7.22, "HSE06-D3(BJ)": 7.97}}]}, "structures": {"about": "Positions in Å of the reacting groups and the atoms that hold them, with the vacuum along +z. The minima and saddles are r²SCAN+rVV10's. The slab is periodic in its plane, so two bonded atoms may be printed a cell apart.", "the path's start": "O77 -4.92 10.07 12.99; O78 -2.76 11.30 13.80; Si85 -3.91 10.27 14.22; O120 -4.96 10.91 15.41; H127 -5.95 10.99 15.26; O140 -3.14 9.03 14.87; I148 -3.00 12.41 17.43; H149 -4.50 11.46 16.19", "the saddle": "O77 -5.02 10.16 13.34; O78 -2.68 11.09 13.68; Si85 -3.81 10.21 14.46; O120 -5.59 9.33 15.82; H127 -6.40 9.80 15.53; O140 -3.02 8.84 14.77; I148 -3.54 11.45 16.69; H149 -5.43 9.63 16.72", "the path's end": "O77 -4.90 10.04 13.15; O78 -2.72 11.32 13.78; Si85 -3.79 10.23 14.30; O120 -5.40 5.85 17.04; H127 -6.16 5.89 16.42; O140 -2.89 8.96 14.72; I148 -4.87 10.98 16.38; H149 -5.62 6.42 17.78"}, "notes_on_the_results": {"doubts": ["At the path's start I148–H149 parted already. No saddle was located for that, and one may lie higher."]}, "run_times": ["search for the step's paths with the learned potential PET-MAD and D3(BJ) (149 atoms): 5,036 s on 16 vCPUs (AMD EPYC).", "starts for a second search with the learned potential PET-MAD and D3(BJ) (149 atoms): 599 s on 8 vCPUs (Intel Xeon).", "searches for saddles and their ends with a learned potential, and not DFT (149 atoms): 86 s on one shared H100.", "single points on a second search's paths with the learned potential PET-MAD and D3(BJ) (149 atoms): 99 s on 4 vCPUs (AMD EPYC).", "r²SCAN+rVV10 relaxation, with the learned potential PET-MAD choosing the steps, 10 runs (146 to 149 atoms): 36 to 79 s each on 16 vCPUs (AMD EPYC).", "r²SCAN+rVV10 single point, with a search for lower electronic states, 14 runs (146 to 149 atoms): 44 to 104 s each on 16 vCPUs (AMD EPYC, Intel Xeon).", "r²SCAN+rVV10 relaxation of a molecule in the DFT code, with the learned potential PET-MAD choosing the steps, 2 runs (2 to 3 atoms): 12 to 22 s each on 8 vCPUs (AMD EPYC).", "r²SCAN+rVV10 single point of a molecule in the DFT code, with a search for lower electronic states, 4 runs (2 to 3 atoms): 13 to 20 s each on 8 vCPUs (AMD EPYC).", "r²SCAN+rVV10 search for saddles and their ends in the DFT code, with the learned potential PET-MAD choosing the steps, 3 runs (149 atoms): 307 to 929 s each on 16 vCPUs (AMD EPYC, Intel Xeon).", "search for the lowest product with the learned potential PET-MAD and D3(BJ) (149 atoms): 385 s on 16 vCPUs (AMD EPYC).", "first guesses at the step's saddles with the learned potential PET-MAD and D3(BJ) (149 atoms): 554 s on 16 vCPUs (AMD EPYC).", "relaxations with a learned potential, and not DFT (146 atoms): 19 s on one shared H100.", "checks of the proposed structures with the learned potential PET-MAD and D3(BJ) (149 atoms): 40 s on 8 vCPUs (AMD EPYC).", "rev-vdW-DF2 single point of a molecule in the DFT code, with a search for lower electronic states, 2 runs (2 to 3 atoms): 14 s each on 8 vCPUs (AMD EPYC).", "RPBE single point of a molecule in the DFT code, with a search for lower electronic states, 2 runs (2 to 3 atoms): 7 to 9 s each on 8 vCPUs (AMD EPYC).", "HSE06-D3(BJ) single point of a molecule in the DFT code, with a search for lower electronic states, 2 runs (2 to 3 atoms): 13 to 14 s each on 8 vCPUs (AMD EPYC).", "ωB97M-V single point of a molecule in the DFT code, with a search for lower electronic states, 2 runs (2 to 3 atoms): 45 to 48 s each on 8 vCPUs (AMD EPYC).", "rev-vdW-DF2 single point, with a search for lower electronic states (147 atoms): 30 s on 16 vCPUs (AMD EPYC).", "RPBE single point, with a search for lower electronic states (147 atoms): 23 s on 16 vCPUs (AMD EPYC).", "HSE06-D3(BJ) single point, with a search for lower electronic states (147 atoms): 23 s on one H200.", "ωB97M-V single point, with a search for lower electronic states (147 atoms): 27 s on one H200.", "rev-vdW-DF2 single points on 4 structures in the DFT code, with a search for lower electronic states (149 atoms): 155 s on 16 vCPUs (AMD EPYC).", "RPBE single points on 4 structures in the DFT code, with a search for lower electronic states (149 atoms): 88 s on 16 vCPUs (AMD EPYC).", "HSE06-D3(BJ) single points on 4 structures in the DFT code, with a search for lower electronic states (149 atoms): 64 s on one H100.", "ωB97M-V single points on 4 structures in the DFT code, with a search for lower electronic states (149 atoms): 90 s on one H200.", "r²SCAN+rVV10 single points on 4 structures in the DFT code, with a search for lower electronic states (149 atoms): 413 s on 16 vCPUs (AMD EPYC).", "r²SCAN+rVV10 force constants by finite differences in the DFT code, 5 runs (146 to 149 atoms): 219 to 351 s each on 16 vCPUs (AMD EPYC).", "r²SCAN+rVV10 force constants by finite differences in the DFT code, 2 runs (2 to 3 atoms): 31 to 45 s each on 8 vCPUs (AMD EPYC).", "search for adsorbed complexes with the learned potential PET-MAD and D3(BJ) (149 atoms): 591 s on 16 vCPUs (Intel Xeon).", "single points of a molecule or a capped cluster in HSE06-D3(BJ), ωB97M-V, r²SCAN+rVV10, in a triple-zeta basis, in the DFT code, 7 runs (2 to 11 atoms): 5 to 10 s each on 8 vCPUs (AMD EPYC).", "CCSD(T) of a molecule or a capped cluster in a triple-zeta basis, with MP2 in a quadruple-zeta one, in the DFT code, 3 runs (2 to 9 atoms): 5 to 25 s each on 8 vCPUs (AMD EPYC).", "CCSD(T) of a molecule or a capped cluster in a triple-zeta basis, with MP2 in a quadruple-zeta one, in the DFT code, 4 runs (8 to 11 atoms): 17 to 29 s each on 16 vCPUs (AMD EPYC)."]}